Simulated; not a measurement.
{"material": "amorphous In₁₁Sn₇Se₈₂", "nominal_atomic_percent": {"In": 11.0, "Se": 82.0, "Sn": 7.0}, "how_its_cells_were_made": "A learned potential (a NEP) cooled 6 melts of about 100 atoms (starting temperature 1200 K) at 0.7 K/ps, under 0.3 GPa, and another, PET-MAD, annealed them. VASP, in r²SCAN+rVV10 without spin, then relaxed each glass's atoms and volume at 0 K. The melts were cooled under a load, which was chosen to bring six trial glasses near their measured densities. So fast a quench leaves more disorder than a real glass has, and the composition may really crystallise or unmix.", "cell": "Number 1 of 6. One cell's values scatter about the glass's.", "atoms_in_the_cell": {"In": 12, "Se": 85, "Sn": 7}, "structure": {"method": "A learned potential's quench, last relaxed in r²SCAN+rVV10 by our DFT code.", "cubic_cell_side_angstrom": 14.442, "positions_angstrom": {"In": [[14.41, 7.58, 4.02], [0.84, 8.87, 11.69], [4.04, 7.49, 13.33], [1.06, 4.52, 11.94], [3.04, 7.2, 5.86], [4.14, 3.73, 13.92], [1.81, 0.76, 13.22], [2.26, 10.75, 4.9], [7.01, 10.28, 13.35], [5.33, 0.16, 0.59], [0.57, 8.45, 7.93], [13.04, 10.84, 3.27]], "Se": [[4.55, 2.45, 1.97], [9.34, 6.14, 2.57], [2.52, 8.47, 3.56], [13.67, 0.28, 13.31], [9.59, 6.99, 7.92], [5.71, 1.78, 13.02], [11.47, 8.23, 7.07], [3.15, 10.3, 10.76], [7.82, 4.45, 11.41], [2.06, 3.12, 6.86], [13.13, 5.49, 12.49], [9.91, 0.06, 13.86], [4.51, 2.45, 9.53], [12.48, 12.65, 1.22], [11.66, 3.2, 2.31], [7.09, 10.07, 8.44], [9.6, 5.97, 11.61], [14.33, 10.69, 9.43], [12.69, 4.53, 7.94], [7.69, 2.04, 6.25], [13.31, 8.76, 1.77], [1.01, 11.76, 2.63], [10.06, 11.84, 8.69], [11.71, 14.44, 10.42], [2.77, 13.84, 11.25], [9.13, 7.22, 13.52], [4.58, 11.86, 4.34], [8.01, 9.78, 1.27], [11.41, 11.5, 5.13], [3.58, 5.2, 11.76], [1.18, 2.4, 4.74], [5.59, 1.46, 5.37], [8.03, 12.55, 5.86], [9.86, 8.07, 3.78], [12.41, 0.95, 6.78], [7.92, 3.46, 0.77], [12.51, 3.14, 6.03], [10.2, 1.94, 3.53], [7.11, 13.87, 2.27], [9.51, 12.49, 4.04], [6.16, 8.22, 11.94], [11.62, 7.04, 5.07], [14.24, 9.91, 5.72], [9.21, 13.71, 7.52], [2.39, 4.81, 2.97], [5.99, 12.62, 12.85], [3.17, 9.34, 7.34], [6.58, 3.4, 2.7], [3.96, 5.39, 7.9], [12.75, 14.22, 3.07], [13.41, 13.26, 11.51], [3.43, 13.32, 7.8], [6.06, 10.07, 4.55], [13.63, 1.66, 2.15], [12.24, 3.47, 13.27], [0.73, 11.12, 13.25], [2.31, 0.44, 4.34], [5.5, 5.87, 0.43], [0.62, 2.52, 10.3], [4.81, 5.24, 5.42], [2.94, 13.62, 0.63], [9.35, 10.34, 12.05], [6.37, 8.76, 2.61], [0.07, 0.04, 7.43], [5.63, 6.45, 9.04], [8.99, 2.37, 11.73], [3.98, 6.49, 2.23], [1.5, 7.43, 13.94], [4.04, 9.99, 0.38], [0.24, 5.47, 2.4], [1.1, 6.93, 9.96], [7.47, 4.08, 7.37], [5.55, 13.05, 8.73], [8.68, 8.57, 9.38], [9.13, 12.36, 10.87], [12.27, 10.4, 10.48], [12.56, 8.59, 11.9], [7.06, 5.82, 5.81], [1.6, 3.1, 14.25], [11.04, 3.7, 9.35], [0.62, 6.29, 6.29], [10.68, 6.36, 0.67], [8.03, 0.98, 10.14], [10.22, 12.51, 0.64], [0.78, 13.36, 5.51]], "Sn": [[1.34, 9.68, 0.94], [3.91, 1.38, 7.33], [12.62, 2.4, 10.96], [8.79, 1.15, 1.48], [3.42, 11.86, 13.02], [5.02, 8.98, 9.55], [5.39, 0.34, 10.78]]}}, "density": {"method": "The volume that VASP's r²SCAN+rVV10 gave after the learned potential's quench.", "known_error": "It was about 4% under the measured density in 32 chalcogenide glasses and films.", "g_per_cm3": 4.92}, "thermal_conductivity": {"method": "Calculated by the harmonic theory of Allen and Feldman, in r²SCAN+rVV10 without spin, by our plane-wave PAW DFT code. That relaxed the cell's atoms again at its volume, to 0.003 eV/Å, and found its force constants by perturbation theory, at 300 eV and Γ. They were interpolated to 4×4×4 wavevectors. The long-ranged forces of the Born charges are left out in this cell, where the filled and empty levels at that k-point, which may be a defect's, lie within 0.5 eV, and the levels there are smeared by 0.05 eV. A mode's diffusivity sums its couplings to the others by the heat flux, and we gave that sum's delta function a Gaussian's standard deviation of 0.34 meV, which is four spacings of the lower half of the modes. The modes have Bose–Einstein statistics, and the structure is frozen at every temperature. Anharmonicity, the long free paths of sound waves, any electrons' heat and a film's interfaces are left out.", "known_error": "It usually reads low, and it failed its check on changes. For about 35 chalcogenide glasses and films at room temperature, it gave a median of about 0.75 of the measured value, and 0.6 to 1.15 for eight in ten. Most bulk selenides read about 0.7, as did Ge₂Sb₂Te₅, the best-measured film, while one laboratory's films and two Te-rich glasses mostly read high. It followed the changes among bulk Ge–Ga–Se glasses, but among like tellurides it did worse than assuming none. Other temperatures are unchecked, and many such glasses soften or crystallise below 600 K.", "at_300_k_w_per_m_k": 0.151, "along_x_y_and_z_at_300_k_w_per_m_k": [0.14, 0.15, 0.165], "by_temperature_w_per_m_k": {"100 K": 0.139, "150 K": 0.146, "200 K": 0.149, "250 K": 0.151, "300 K": 0.151, "400 K": 0.152, "500 K": 0.153, "600 K": 0.153}}, "run_times": ["r²SCAN+rVV10 relaxation, perturbation theory and Allen–Feldman sums in our DFT code (104 atoms): 1,070 s on 16 vCPUs (AMD EPYC)."]}